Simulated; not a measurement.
{"formula": "Y8Cu", "space_group": "P-62m", "property": "Bader charges", "method": {"name": "r²SCAN, with Bader's analysis of the density", "program": "our DFT code", "known_error": "In our tests on over 100 crystals, our DFT code's and VASP's mean charges of an element differed by 0.01 e in the median, and by about 0.3 e at most, in perchlorates, where our DFT code's match a calculation with all the electrons."}, "notes": ["Sites are numbered by element in the order of the structure's list, and are given only where an element's atoms differ by 0.05 e or more.", "A Bader charge is not an oxidation state: in a salt it's usually smaller, and in an alloy it also counts how the atoms share the space.", "Our own script averages the atoms' charges, and gives any maximum of the density on a bond between two like atoms of a non-metal or metalloid to those atoms.", "Electrons between the atoms, as in an electride, count as an atom's unless the density has a maximum there.", "The remaining notes are on the crystal's structure and ground state.", "r²SCAN can give a metal moments that are too large, or that the real one lacks, and can choose the wrong order."], "values": {"mean_charges_e": {"Y": 0.28, "Cu": -2.25}, "charges_of_unlike_sites_e": {"Y1": -0.92, "Y2": 1.09, "Y3": 0.27}, "mean_basin_volumes_Å3": {"Y": 30.1, "Cu": 34.0}}, "structure": {"cell": {"a": 9.318, "c": 3.651}, "sites": [["Y", "2c", "1/3", "2/3", 0], ["Y", "3f", 0.2451, 0, 0], ["Y", "3g", 0.6102, 0, 0.5], ["Cu", "1b", 0, 0, 0.5]], "relaxed_in": "r²SCAN", "starting_structure": "a calculated one from the Open Quantum Materials Database"}, "ground_state": {"method": "r²SCAN", "program": "our DFT code", "energy_above_hull_meV_per_atom": 21, "magnetic_order": "antiferromagnetic"}, "run_times": {"this_property": ["Our DFT code, r²SCAN single point with Bader charges, 2 runs (9 atoms, 378 k-points, spin-polarised): 70 to 75 s each on 16 vCPUs (AMD EPYC)."]}}